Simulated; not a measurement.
{"formula": "Rb2Ni2CoS4", "space_group": "Fmmm", "property": "effective masses", "method": {"name": "r²SCAN without spin–orbit coupling or phonons, as the bare bands' conductivity masses, averaged over each edge's carriers at 300 K", "program": "The DFT code and BoltzTraP2 26.3.1", "known_error": "We have no test on magnets or on bands as narrow as its holes', whose masses depend strongly on the functional, and whose real carriers often hop as small polarons."}, "notes": ["A carrier's mass is the harmonic mean over directions.", "The distance to the next band is the least at one k-point, among the states within 0.1 eV of the edge.", "A density-of-states mass is that of one band with both spins which would hold as many carriers.", "The moments are held in their order, which a real crystal may have lost at 300 K. Another order, even of nearly the same energy, can halve or double a heavy mass.", "Values are capped at 50 mₑ. A heavier mass is only rough, and the interpolation's noise can make it far too light.", "Coordinates of k are in the reciprocal axes of the conventional cell.", "The remaining notes are on the crystal's structure and ground state.", "r²SCAN's large moments can open a gap in a chalcogenide or pnictide of Fe, Co or Ni that is really a metal, as FeSe is, though a real gap may also be over twice as wide.", "r²SCAN can choose the wrong magnetic order, or give one to a crystal that really has none."], "caution": "Some of these results are doubtful; see the notes after them.", "values": {"electron_mass_mₑ": 1.4, "electron_masses_by_direction_mₑ": {"along a": 0.83, "along c": 1.8, "along b": 2.4}, "electron_density_of_states_mass_mₑ": 1.8, "effective_density_of_conduction_states_at_300_K_per_cm3": 6e+19, "conduction_bottom_at": "near k = (0.42, 0.02, 0.99)", "distance_to_the_next_conduction_band_of_its_spin_eV": 0.29, "distance_to_the_conduction_bottom_of_the_other_spin_eV": 0.11, "hole_mass_mₑ": 3.9, "hole_masses_by_direction_mₑ": {"along b": 1.7, "along a": 5.2, "along c": "over 50"}, "hole_density_of_states_mass_mₑ": 3.9, "effective_density_of_valence_states_at_300_K_per_cm3": 2e+20, "valence_top_at": "zone-boundary point k = (0, 0, 1)", "distance_to_the_next_valence_band_of_its_spin_eV": 0.67, "distance_to_the_valence_top_of_the_other_spin_eV": 0.54}, "structure": {"cell": {"a": 5.857, "b": 9.853, "c": 13.945}, "sites": [["Rb", "8i", 0, 0, 0.3374], ["Ni", "8e", 0.25, 0.25, 0], ["Co", "4a", 0, 0, 0], ["S", "16m", 0, 0.1687, 0.1038]], "relaxed_in": "r²SCAN", "starting_structure": "a calculated one from the Open Quantum Materials Database"}, "ground_state": {"method": "r²SCAN", "program": "dft", "energy_above_hull_meV_per_atom": 24, "magnetic_order": "ferromagnetic", "kind_of_order_is_decided_in_this_method": false}, "notes_on_the_results": {"notes": ["Holes, whose edge lies at the zone-boundary point k = (0, 0, 1): 1.72 mₑ along b, 5.19 along a and 380 along c, with a harmonic mean of 3.86. Their density-of-states mass, that of one band with both spins which would hold as many carriers as all their valleys do, is 3.95 mₑ. At the edge's own wavevector, the next band of its spin lies 0.85 eV lower. Among the states within 0.1 eV of the edge, that vertical distance falls to about 0.67 eV. The other spin's edge lies about 0.54 eV lower.", "HSE06 puts the conduction bottom in the other spin, so the electrons' masses may differ from these.", "The gap of these bands, 0.54 eV, is well under HSE06's, 2.19, but HSE06 can overstate the gaps of such compounds, so either may be the nearer.", "The real crystal may be a metal, without these band edges.", "The remaining notes are on the crystal's structure and ground state.", "The magnetic order is undecided, since the lowest states are too close to rank with confidence."]}, "run_times": {"this_property": ["r²SCAN single point with band energies, 5 runs (9 atoms, 192 k-points, spin-polarised): from 11 s (bands at 48 k-points) to 32 s (bands at 284 k-points) on 16 vCPUs, summing to 2.0 min.", "r²SCAN single point with band energies (9 atoms, 192 k-points, bands at 1 k-point, spin-polarised): 25 s on 4 vCPUs (Intel Xeon).", "BoltzTraP2, band interpolation and Boltzmann transport (9 atoms, 7 bands, 546 irreducible k-points): 7 s on 4 vCPUs (AMD EPYC).", "Together these used 34 vCPU-minutes."]}}